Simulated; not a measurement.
{"formula": "RbHg2InF8", "space_group": "P-1", "property": "electric field gradients and quadrupole couplings", "method": {"name": "r²SCAN", "program": "dft", "known_error": "These runs use's own PAW data, which differ from the ground state's."}, "notes": ["The gradients are for atoms at rest. Vzz is the tensor's principal value of largest size. A coupling is the size of eQVzz/h, for the isotope's tabulated quadrupole moment Q (Stone, IAEA, INDC(NDS)-0833, 2021). A site's number counts its element's sites in the structure's order.", "Spin–orbit coupling is left out, which can move the gradients at and beside Hg and In. In our tests it moved some heavy elements' by next to nothing, and Bi's in Bi₂Se₃ by over half.", "We haven't compared a gradient at Hg with measurement, so the known error doesn't cover it.", "The remaining notes are on the crystal's structure and ground state.", "The gap of a halide in r²SCAN is typically 25 to 35% too narrow, by our tests."], "caution": "Some of these results are doubtful; see the notes after them.", "structure": {"cell": {"a": 4.693, "b": 5.609, "c": 7.847, "alpha": 80.11, "beta": 85.06, "gamma": 88.77}, "sites": [["Rb", "1a", 0, 0, 0], ["Hg", "2i", 0.4456, 0.4652, 0.2444], ["In", "1b", 0, 0, 0.5], ["F", "2i", 0.0852, 0.7378, 0.716], ["F", "2i", 0.153, 0.7911, 0.3229], ["F", "2i", 0.3723, 0.2222, 0.4809], ["F", "2i", 0.4757, 0.2738, 0.9784]], "relaxed_in": "r²SCAN", "starting_structure": "a calculated one from the Alexandria database"}, "values": {"sites": {"Rb": {"Vzz_1e21_V_per_m2": -5.27, "asymmetry": 0.57, "isotope": "87Rb", "quadrupole_coupling_size_MHz": 17.0, "highest_NQR_line_MHz": 8.95}, "Hg": {"Vzz_1e21_V_per_m2": -33.1, "asymmetry": 0.88, "Vzz_axis": "towards a neighbouring F", "isotope": "201Hg", "quadrupole_coupling_size_MHz": 310, "highest_NQR_line_MHz": 174}, "In": {"Vzz_1e21_V_per_m2": 11.9, "asymmetry": 0.56, "isotope": "115In", "quadrupole_coupling_size_MHz": 222, "highest_NQR_line_MHz": 36.1}, "F1": {"Vzz_1e21_V_per_m2": 7.04, "asymmetry": 0.82}, "F2": {"Vzz_1e21_V_per_m2": 11.3, "asymmetry": 0.13}, "F3": {"Vzz_1e21_V_per_m2": 11.6, "asymmetry": 0.67}, "F4": {"Vzz_1e21_V_per_m2": 12.9, "asymmetry": 0.2}}}, "ground_state": {"method": "r²SCAN", "program": "dft", "energy_above_hull_meV_per_atom": 64, "magnetic_order": "none"}, "notes_on_the_results": {"notes": ["Where the asymmetry is near 1, Vzz's sign and axis say little."]}, "run_times": {"this_property": ["r²SCAN single point with electric field gradients (12 atoms, 200 k-points): 5.7 min on 4 vCPUs (Intel Xeon)."]}}